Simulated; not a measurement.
{"formula": "PaBr4", "space_group": "I4_1/amd", "property": "effective masses", "method": {"name": "r²SCAN+rVV10 without spin–orbit coupling or phonons, as the bare bands' conductivity masses, averaged over each edge's carriers at 300 K", "program": "The DFT code and BoltzTraP2 26.3.1"}, "notes": ["A carrier's mass is the harmonic mean over directions.", "The distance to the next band is the least at one k-point, among the states within 0.1 eV of the edge.", "The moments are held in their order, which a real crystal may have lost at 300 K. Another order, even of nearly the same energy, can halve or double a heavy mass.", "Values are capped at 50 mₑ. A heavier mass is only rough, and the interpolation's noise can make it far too light.", "In reality an actinide's 5f bands are much changed by spin–orbit coupling and by correlation, which are left out, so the figures for any edge that is made of them are only a rough guide.", "Coordinates of k are in the reciprocal axes of the conventional cell.", "The remaining notes are on the crystal's structure and ground state.", "Few compounds of Pa have been made, so a missing competing phase is likelier than usual.", "A partly filled 5f shell has several states in r²SCAN, and a calculation can end in one that is up to 0.1 eV per atom above the lowest, with another gap and another ranking of the magnetic orders.", "r²SCAN puts the filled 5f levels of protactinium too high and the empty ones too low, so the real gap may be much wider than r²SCAN's, as it was by 1.5 to 2 eV in our tests of three dioxides.", "With spin–orbit coupling a gap in r²SCAN+rVV10 is usually too narrow, so it needn't be nearer the real one than the gap without.", "r²SCAN+rVV10 can choose the wrong magnetic order, or give one to a crystal that really has none."], "caution": "Some of these results are doubtful; see the notes after them.", "values": {"electron_mass_mₑ": 14, "electron_masses_by_direction_mₑ": {"in the ab plane": 11, "along c": 35}, "electron_density_of_states_mass_mₑ": 12, "effective_density_of_conduction_states_at_300_K_per_cm3": 1e+21, "conduction_bottom_at": "near k = (0, 0, 0.58)", "distance_to_the_next_conduction_band_of_its_spin_eV": 0.05, "hole_mass_mₑ": "over 50", "hole_masses_by_direction_mₑ": {"in the ab plane": "over 50", "along c": "over 50"}, "hole_density_of_states_mass_mₑ": 25, "effective_density_of_valence_states_at_300_K_per_cm3": 3.2e+21, "valence_top_at": "zone-boundary point k = (1, 0, 0)", "distance_to_the_next_valence_band_of_its_spin_eV": 1.42}, "structure": {"origin_choice": 2, "cell": {"a": 8.846, "c": 7.978}, "sites": [["Pa", "4a", 0, 0.75, 0.125], ["Br", "16h", 0, 0.0621, 0.2012]], "relaxed_in": "r²SCAN+rVV10", "starting_structure": "a measured one from the Crystallography Open Database"}, "ground_state": {"method": "r²SCAN+rVV10", "program": "dft", "energy_above_hull_meV_per_atom": 0, "magnetic_order": "antiferromagnetic"}, "notes_on_the_results": {"notes": ["Holes, whose edge lies at the zone-boundary point k = (1, 0, 0): 290 mₑ in the ab plane and 67 along c, with a harmonic mean of 140. Their density-of-states mass, with all bands and valleys, is 25.1 mₑ. At the edge's own wavevector, the next band of its spin lies 1.86 eV lower. Among the states within 0.1 eV of the edge, that vertical distance falls to about 1.42 eV.", "HSE06 puts the valence top at Γ, so the holes' masses may differ from these.", "The gap of these bands, 0.86 eV, is well under HSE06's, 3.02, so their edges may be other states than the real ones, or have other shapes.", "The remaining notes are on the crystal's structure and ground state.", "The ground state's moments on protactinium are the spins alone, without the orbital moments that spin–orbit coupling brings. The real moments on protactinium, and their order, may be quite different, or they may vanish."], "on_the_method": {"known_error": "We have no test on magnets or on bands as narrow as its electrons' and holes', whose masses depend strongly on the functional, and whose real carriers often hop as small polarons."}}, "run_times": {"this_property": ["r²SCAN+rVV10 single point with band energies, 4 runs (10 atoms, 5×5×5 k-mesh, spin-polarised): from 26 s (bands at 27 k-points) to 81 s (bands at 320 k-points) on 16 vCPUs (AMD EPYC), summing to 3.5 min.", "BoltzTraP2, band interpolation and Boltzmann transport (10 atoms, 8 bands, 91 irreducible k-points): 4 s on 4 vCPUs (AMD EPYC).", "Together these used 57 vCPU-minutes."]}}